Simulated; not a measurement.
{"material": "amorphous Hf₄₆Al₃₅Zr₁₉ oxide", "family": "amorphous high-κ oxides", "design": {"base": "Hf", "second": "Al", "second_percent": 35, "third": "Zr", "third_percent": 19, "fourth": null, "fourth_percent": 0, "nitrogen": 0}, "nominal_atomic_percent": {"Al": 12.39, "Hf": 16.28, "O": 64.6, "Zr": 6.73}, "method": "One cell of this glass, which learned potentials quenched from the melt and DFT then relaxed. One cell's values scatter about the glass's. Springs kept the hot anions from pairing. So fast a quench leaves more disorder than a real glass has, and the composition may really crystallise or unmix. VASP then calculated the cells in r²SCAN+rVV10 at one k-point, without spin. A cell counts as relaxed if no force is over 0.15 eV/Å. A learned potential proposes how the ions follow a strain or a field, and directions in which it slides are pinned. That can leave one cell's modulus a fifth too high. The moduli are Voigt's averages, an upper bound. Neighbours are counted within 1.32 times the cation's usual distance to its three nearest anions, and their means are over the cations. The mean bond length averages each kind of bond's median. The formation energy is from the elements' crystals and molecules, whose runs had their own cutoff and k-meshes, with no correction. The electrons' responses are plain r²SCAN's. The spectrum is of independent electrons on a finer mesh, with the empty bands raised by HSE06's shift. Tauc's line is fitted where α is 30,000 to 200,000 per cm, and no gap is given where it ends well below the cells' lowest transitions. The index is at 633 nm, from ε∞ in a finite field, with that spectrum's dispersion.", "check_against_measurements": {"summary": "Against measurements on dense films and bulk glasses of oxides and oxynitrides, this method's mean error, and its root-mean-square error in a change, were: density 1% low and 5% (45 cases); Young's modulus 18% low and 21% (29 cases); index 1% high and 3% (34 cases); dielectric constant κ 3% low and 37% (76 cases); Tauc gap 13% low and 23% (31 cases, and 1 with no value). Over amorphous materials of all sorts, they were 1% high and 2% for 50 bond lengths, and 1% high and 13% for 53 coordination numbers. No formation energy or thermal conductivity was compared.", "properties": {"density": {"bar": "met", "least_change_taken_as_resolved": "12%"}, "Young's modulus": {"bar": "missed, with an error in a change of 21% (23% among films), against a bar of 11% and 64% for predicting no change", "least_change_taken_as_resolved": "26%"}, "refractive index": {"bar": "missed, with an error in a change of 4.1% among films, against a bar of 3.5% and 19% for predicting no change", "least_change_taken_as_resolved": "7%"}, "dielectric constant κ": {"bar": "missed, with an error in a change of 37% (45% among films), against a bar of 15% and 90% for predicting no change", "least_change_taken_as_resolved": "57%"}, "Tauc gap": {"bar": "missed, with an error in a change of 23%, against a bar of 9% and 39% for predicting no change", "least_change_taken_as_resolved": "26%"}, "mean bond length": {"bar": "missed, with an error in a change of 2.7% among films, against a bar of 2% and 22% for predicting no change", "least_change_taken_as_resolved": "4%"}, "mean coordination number": {"bar": "missed, with an error in a change of 13% (15% among films), against a bar of 10% and 69% for predicting no change", "least_change_taken_as_resolved": "17%"}}}, "atoms_in_the_cell": {"Al": 12, "Hf": 16, "O": 64, "Zr": 7}, "density_g_per_cm3": 6.776, "youngs_modulus_gpa": 140.248, "mean_coordination": 5.743, "mean_bond_length_angstrom": 2.03, "formation_energy_ev_per_atom": -3.534, "static_dielectric_constant": 17.568, "refractive_index": 1.988, "tauc_gap_ev": 5.369, "bulk_modulus_gpa": 110.791, "shear_modulus_gpa": 54.401, "electronic_dielectric_constant": 3.846, "hse06_gap_between_levels_at_gamma_ev": 5.361, "failures": [], "structure_from_the_learned_potential": {"cubic_cell_side_angstrom": 10.605, "positions_angstrom": {"Al": [[10.221, 6.558, 1.207], [2.921, 5.818, 0.719], [7.757, 1.092, 8.42], [9.84, 2.396, 4.134], [6.878, 10.198, 2.139], [0.398, 0.877, 6.277], [5.175, 10.29, 6.87], [7.167, 2.011, 0.386], [3.996, 8.082, 8.556], [3.512, 8.948, 0.551], [7.621, 5.459, 3.12], [5.374, 7.387, 2.572]], "Hf": [[3.489, 2.723, 1.879], [8.95, 4.651, 9.122], [7.663, 10.419, 5.264], [1.043, 4.382, 6.075], [6.816, 7.843, 10.053], [4.426, 1.795, 9.648], [6.188, 4.838, 0.381], [6.974, 7.206, 6.612], [1.4, 3.096, 8.942], [6.56, 2.637, 3.652], [9.702, 9.06, 7.486], [7.935, 3.564, 6.207], [2.141, 7.607, 3.169], [4.117, 2.742, 6.439], [1.594, 0.204, 2.946], [2.051, 10.393, 8.922]], "O": [[7.726, 3.605, 10.456], [1.821, 5.79, 4.668], [0.006, 0.16, 1.688], [8.275, 1.829, 4.773], [2.211, 9.22, 1.8], [0.479, 1.143, 4.507], [2.092, 5.327, 9.772], [8.444, 8.415, 5.639], [3.303, 4.715, 2.108], [10.415, 3.567, 10.158], [6.159, 0.611, 4.127], [0.107, 8.844, 9.385], [9.384, 0.129, 6.287], [1.021, 10.121, 7.2], [6.42, 1.201, 9.59], [9.951, 6.192, 10.116], [0.139, 4.799, 7.931], [4.481, 5.522, 10.213], [6.944, 6.982, 3.756], [3.582, 0.101, 10.501], [2.855, 2.865, 10.492], [4.637, 3.173, 3.627], [2.546, 9.416, 4.278], [4.937, 3.312, 8.295], [2.529, 8.424, 9.686], [7.817, 8.116, 8.167], [8.86, 10.408, 8.83], [0.844, 1.128, 9.793], [4.994, 8.476, 10.057], [6.802, 1.347, 1.959], [8.379, 2.738, 8.012], [9.45, 2.905, 2.546], [5.802, 9.074, 5.701], [2.586, 4.049, 7.51], [4.195, 0.756, 5.843], [5.4, 7.061, 7.891], [9.943, 3.747, 5.277], [3.005, 1.547, 8.18], [7.473, 9.427, 0.577], [5.258, 2.864, 0.625], [2.562, 3.326, 5.15], [7.514, 4.366, 4.439], [0.037, 7.334, 7.219], [3.963, 9.686, 7.905], [2.863, 6.887, 7.783], [6.771, 0.382, 7.105], [3.58, 0.83, 2.869], [4.134, 6.975, 3.845], [0.314, 8.131, 3.839], [8.16, 9.779, 3.304], [9.591, 8.203, 1.415], [6.651, 4.308, 2.239], [3.753, 7.327, 1.451], [7.331, 5.889, 9.649], [1.567, 2.168, 2.176], [0.696, 2.381, 7.095], [7.864, 5.411, 7.047], [5.428, 9.19, 2.5], [6.413, 6.763, 1.226], [4.556, 4.904, 6.102], [1.333, 6.472, 1.576], [6.114, 2.778, 5.838], [9.189, 6.008, 2.572], [8.781, 1.241, 0.269]], "Zr": [[10.429, 2.178, 1.012], [9.045, 7.973, 3.478], [9.544, 9.894, 0.163], [0.997, 6.895, 8.867], [4.424, 10.112, 4.163], [3.651, 4.987, 4.305], [4.034, 5.277, 8.211]]}}, "structure_relaxed_by_dft": {"cubic_cell_side_angstrom": 10.587, "positions_angstrom": {"Al": [[10.196, 6.548, 1.209], [2.904, 5.807, 0.717], [7.75, 1.082, 8.411], [9.82, 2.405, 4.124], [6.87, 10.18, 2.121], [0.401, 0.895, 6.274], [5.165, 10.257, 6.859], [7.15, 2.019, 0.395], [3.989, 8.057, 8.552], [3.512, 8.932, 0.56], [7.596, 5.445, 3.11], [5.366, 7.374, 2.567]], "Hf": [[3.486, 2.701, 1.872], [8.915, 4.65, 9.099], [7.652, 10.41, 5.254], [1.034, 4.404, 6.077], [6.818, 7.826, 10.029], [4.426, 1.787, 9.621], [6.156, 4.827, 0.379], [6.971, 7.198, 6.578], [1.409, 3.117, 8.94], [6.54, 2.633, 3.656], [9.697, 9.039, 7.467], [7.921, 3.553, 6.201], [2.14, 7.591, 3.186], [4.102, 2.717, 6.415], [1.588, 0.208, 2.939], [2.053, 10.368, 8.908]], "O": [[7.712, 3.609, 10.452], [1.817, 5.796, 4.648], [10.582, 0.167, 1.695], [8.26, 1.827, 4.766], [2.207, 9.207, 1.795], [0.478, 1.156, 4.5], [2.037, 5.288, 9.794], [8.439, 8.402, 5.637], [3.302, 4.701, 2.097], [10.38, 3.554, 10.124], [6.141, 0.615, 4.13], [0.115, 8.812, 9.37], [9.375, 0.134, 6.275], [1.026, 10.117, 7.188], [6.415, 1.202, 9.581], [9.905, 6.178, 10.106], [0.147, 4.807, 7.928], [4.458, 5.526, 10.173], [6.922, 6.968, 3.764], [3.583, 0.102, 10.487], [2.863, 2.856, 10.466], [4.613, 3.154, 3.632], [2.535, 9.404, 4.275], [4.945, 3.302, 8.269], [2.527, 8.403, 9.68], [7.816, 8.092, 8.149], [8.859, 10.386, 8.814], [0.854, 1.123, 9.788], [4.992, 8.453, 10.044], [6.789, 1.349, 1.965], [8.364, 2.726, 8.005], [9.418, 2.915, 2.54], [5.801, 9.052, 5.683], [2.595, 4.058, 7.491], [4.18, 0.739, 5.836], [5.394, 7.066, 7.851], [9.923, 3.749, 5.274], [3.014, 1.543, 8.152], [7.462, 9.414, 0.57], [5.255, 2.855, 0.619], [2.55, 3.34, 5.14], [7.502, 4.361, 4.436], [0.06, 7.313, 7.187], [3.954, 9.662, 7.898], [2.862, 6.857, 7.786], [6.759, 0.367, 7.103], [3.582, 0.825, 2.861], [4.13, 6.969, 3.845], [0.309, 8.141, 3.828], [8.137, 9.766, 3.301], [9.565, 8.19, 1.408], [6.61, 4.301, 2.244], [3.747, 7.308, 1.455], [7.285, 5.871, 9.61], [1.565, 2.166, 2.163], [0.709, 2.4, 7.085], [7.861, 5.4, 7.046], [5.424, 9.174, 2.486], [6.408, 6.746, 1.227], [4.58, 4.897, 6.072], [1.326, 6.471, 1.581], [6.102, 2.756, 5.831], [9.167, 5.998, 2.573], [8.756, 1.237, 0.272]], "Zr": [[10.398, 2.186, 1.005], [9.024, 7.96, 3.477], [9.542, 9.877, 0.161], [0.992, 6.863, 8.856], [4.42, 10.08, 4.154], [3.647, 4.971, 4.282], [4.082, 5.263, 8.146]]}}, "run_times": ["melt and quench on the learned potential PET-MAD-S 1.6 (with VASP's single points, to correct its pressure), 6 runs (96 to 99 atoms): 6,308 to 9,882 s each on 4 vCPUs (AMD EPYC).", "r²SCAN+rVV10 relaxation in VASP, 6 runs (96 to 99 atoms): 237 to 405 s each on 16 vCPUs (AMD EPYC, Intel Xeon).", "r²SCAN response to a field in VASP, 4 runs (96 to 99 atoms): 937 to 2,702 s each on 16 vCPUs (AMD EPYC, Intel Xeon).", "r²SCAN+rVV10 force constants in VASP, 4 runs (96 to 99 atoms): 462 to 697 s each on 16 vCPUs (AMD EPYC, Intel Xeon).", "r²SCAN+rVV10 elastic constants in VASP, 5 runs (96 to 99 atoms): 731 to 1,591 s each on 16 vCPUs (AMD EPYC, Intel Xeon).", "HSE06 levels in VASP, 4 runs (96 to 99 atoms): 144 to 219 s each on 16 vCPUs (AMD EPYC, Intel Xeon).", "r²SCAN optical spectrum in VASP, 4 runs (96 to 99 atoms): 452 to 960 s each on 16 vCPUs (AMD EPYC).", "r²SCAN+rVV10 elastic constants in VASP, with no result: 1,300 s on 16 vCPUs (AMD EPYC)."]}